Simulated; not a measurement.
{"formula": "CoTa8Se8", "space_group": "Pnma", "property": "barrier to an atom's migration", "of": {"atom": "Se", "mechanism": "interstitial", "path": "the easiest"}, "method": {"name": "r²SCAN in a supercell, on paths from nudged elastic bands in the learned potential PET-OMat", "program": "The DFT code, with UPET 0.3.1 and ASE 3.30 for the paths", "known_error": ""}, "notes": ["The barrier is the least energy, above the lowest form of one isolated interstitial, at which the hops that were found join into an endless path. The energy to make the interstitial, its binding to other defects, and zero-point motion are left out.", "The supercell has 272 atoms and repeats every 13.8 Å, with the crystal's lattice held. The interstitial is neutral, since the crystal is a metal.", "The potential's own figures, the hops' lengths and the size corrections come from structures that the learned potential PET-OMat relaxed and DFT didn't. The potential was trained on PBE.", "Each energy has its own size correction, for the strain between the defect and its periodic copies, which the potential finds in a cell of 544 atoms.", "PET-OMat takes no spins as input, and learned mostly from parallel ones.", "An element's sites are numbered in the order in which the structure lists them.", "The search follows a limited number of forms and hops, and can miss a lower path.", "Fixed settings of the search for hops, unless a run says otherwise: BFGS relaxes the defect's forms to 0.015 eV/Å or for 150 steps, whichever comes first. Each hop is first relaxed halfway along, in up to 5 of the roomiest ways past the atoms in between. Only hops that may bear on a barrier, and a few more, get a band, by one of those ways. Another way gets one only if its middle lies below that band's top, so a lower way can be missed. A band starts with 5 to 9 images between its ends, and has springs of 1 eV/Å² and the improved tangent. FIRE moves it to 0.3 eV/Å or for 25 steps, and then, with its top image climbing and looser limits for the others, to 0.04 eV/Å or for 80 steps. A band that passes a resting place is split there. A top image that hasn't settled is then moved on its own, by BFGS. A hop is given up if its ends relax to other places, if over 0.12 eV/Å is left on its top image, or if an atom jumps over 2.2 Å between images. In a larger cell BFGS relaxes each form and saddle to 0.01 eV/Å or for 110 steps, with a saddle kept from moving along its unstable mode, or along its band if none is found. It counts as lost there if its fastest atom's distance to one of its 4 nearest neighbours changes by over 0.3 Å. Any band still running 120 minutes into the search is stopped, and so is any relaxation at 180 minutes.", "Fixed settings of the denser bands in PET-OMat: up to 12 hops that still have no saddle, and may decide the easiest path or the barrier that was asked for, get such bands from two starts, and keep the lower. Those have 7 to 35 images between their ends, whatever number the run has set, and springs of 5 eV/Å². FIRE moves them whole for up to 250 steps, and only then do their top images climb, by BFGS. They are given up 220 minutes into the search, and in this potential the search's other two limits on time are 180 minutes longer than usual.", "Fixed settings of DFT's correction of a hop: it takes up to 10 quasi-Newton steps, which start from the potential's force constants and move no atom over 0.2 Å. They end once the next is predicted to change the energy by under 0.02 eV, or 0.06 after the last that is allowed, and that change is added. A saddle whose first forces reach 0.15 eV/Å (rms) is also tested by a step off it, if any step is left.", "The values leave out spin–orbit coupling."], "caution": "The crystal's structure or ground state is in some doubt; see the notes after the results.", "structure": {"cell": {"a": 22.833, "b": 3.441, "c": 17.065}, "sites": [["Co", "4c", 0.0569, 0.25, 0.2063], ["Ta", "4c", 0.0143, 0.25, 0.8352], ["Ta", "4c", 0.0444, 0.25, 0.0386], ["Ta", "4c", 0.1676, 0.25, 0.2896], ["Ta", "4c", 0.2472, 0.25, 0.5445], ["Ta", "4c", 0.313, 0.25, 0.9341], ["Ta", "4c", 0.3774, 0.25, 0.6549], ["Ta", "4c", 0.4396, 0.25, 0.816], ["Ta", "4c", 0.4514, 0.25, 0.1977], ["Se", "4c", 0.0286, 0.25, 0.5889], ["Se", "4c", 0.1004, 0.25, 0.4218], ["Se", "4c", 0.1161, 0.25, 0.7652], ["Se", "4c", 0.1615, 0.25, 0.0461], ["Se", "4c", 0.2642, 0.25, 0.389], ["Se", "4c", 0.2708, 0.25, 0.7076], ["Se", "4c", 0.3314, 0.25, 0.0853], ["Se", "4c", 0.4278, 0.25, 0.4291]], "relaxed_in": "r²SCAN", "starting_structure": "a calculated one from the Materials Project"}, "values": {"barrier_eV": 0.45, "path_crosses_the_crystal": "along b", "hops_calculated_in_DFT": [{"between": "form C and form B", "atoms_move_by_Å": [2.05, 1.04], "saddle_above_the_lowest_form_eV": 0.45}], "energy_above_the_lowest_form_eV": {"form A": 0.0, "form C": 0.06, "form B": 0.28}, "neighbours_of_the_atom_that_moves_farthest": {"at_the_limiting_saddle": "1 Ta at 2.53 Å and 2 Se at 2.30 to 2.58 Å", "nearest_other_atom_there": "Ta at 3.10 Å", "nearest_Ta_there_had_they_not_moved": "2.40 Å"}, "size_correction_in_the_barrier_eV": 0.04, "by_the_learned_potential_alone": {"barrier_eV": 0.32, "energies_along_the_limiting_hop_without_size_correction_eV": [0.18, 0.2, 0.28, 0.15, 0.11, 0.12, 0.1], "limiting_hop_bows_by_Å": 0.3}}, "ground_state": {"method": "r²SCAN", "program": "dft", "energy_above_hull_meV_per_atom": 0, "magnetic_order": "antiferromagnetic"}, "notes_on_the_results": {"notes": ["As the potential relaxes it, without DFT, the interstitial can rest in several forms. Form A is a pair of Se atoms 2.36 Å apart, in place of one on a site of Se5. Form B, which is 0.13 eV higher, is a pair of Se atoms 2.30 Å apart, in place of one on a site of Se3. Form C, which is 0.20 eV higher, is at (0.34, 0.25, 0.22), with 1 Ta at 2.54 Å and 3 Se at 2.46 to 2.70 Å. Form D, which is 0.22 eV higher, is a pair of Se atoms 2.32 Å apart, in place of one on a site of Se7. Form E, which is 0.31 eV higher, is at (0.14, 0.25, 0.86), with 1 Ta at 2.79 Å and 1 Se at 2.30 Å. Form H, which is 0.48 eV higher, is at (0.06, 0.75, 0.10), with 2 Co at 2.38 Å and 4 Ta at 2.40 to 2.51 Å. Form F is 0.39 eV higher, G is 0.47 eV higher, I is 0.53 eV higher and J is 0.61 eV higher.", "The supercell's net moment is 0.7 μB with the interstitial at rest, and 0.2 at the saddle. Each was started from one pattern of spins, and other states of the spins or orbitals, which weren't searched, could shift the barrier.", "On the potential's interstitial and saddle, r²SCAN found forces of 0.10 eV/Å (rms). Relaxing them in r²SCAN moved atoms by up to 0.24 Å. That took 4 steps for the interstitial and 3 steps for the saddle.", "Of 160 candidate hops, the potential has a finished band for 52. The search dropped 43 of the 160 beforehand, for lying over about 5 eV halfway or for sliding to another resting place. With no correction for the cell's size, it has the limiting hop's top at 0.28 eV. The lowest hops that this calculation left to the potential are one from form B to form E, in which 2 atoms move together, by 1.30 and 0.91 Å, with its top at 0.37 eV; one from form D to form G, of 0.76 Å, at 0.38 eV; one from form D to form D, of 0.99 Å along b, at 0.39 eV. Those with no finished band include one from form G to form I, in which 2 atoms move, by 1.87 and 0.99 Å, whose roughly relaxed middle lies at 0.69 eV.", "No barrier is given for all three directions, since the search in the learned potential failed to reach the saddle of a hop that may decide the barrier.", "In the supercell the potential has 0.28 eV for the saddle that limits its own easiest path, and on the same structures, with no atom moved, a second potential, MACE-MPA-0, has −0.18 eV.", "The remaining notes are on the crystal's structure and ground state.", "DFT often gives a metal weak moments that the real one lacks, so this one's may not be real."]}, "run_times": {"this_property": ["The learned potential PET-OMat, relaxations and nudged elastic bands for an interstitial's hops, then single points of the smaller cell in MACE-MPA-0 (273 atoms, at least 52 paths, minima and saddles relaxed again with 545 atoms): 5.3 h on 16 vCPUs (AMD EPYC).", "The learned potential PET-OMat, finite-difference Hessian to precondition DFT's steps, 4 runs (273 atoms): 7.9 to 8.3 min each on 4 vCPUs (AMD EPYC), summing to 32 min.", "r²SCAN single point, 15 runs (273 atoms, 12 k-points, spin-polarised): 17 min to 1.7 h each on 32 vCPUs, summing to 9.8 h.", "Together these used 401 vCPU-hours."]}}